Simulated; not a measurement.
{"formula": "Ta6PtSn", "space_group": "Pm-3", "property": "orbital make-up of the electronic states", "method": {"name": "r²SCAN, with Löwdin's projections of the states", "program": "our DFT code", "known_error": "In our tests on 61 crystals, our DFT code and VASP agreed within 0.05 eV on a centre and 1 point on a share nine times in ten, but another choice of orbitals often changes a share by 10 to 60% of itself, and typically moves a centre by 0.1 eV, or by 0.3 for an early metal's d and 0.7 for a metal's p."}, "notes": ["Our DFT code projects the states on free atoms' orbitals, made orthogonal by Löwdin's method, and our own script averages over energy, so counts and shares are approximate.", "A shell's centre is the mean energy of the middle 80% of its filled states, over all its element's atoms, and its marks are the means around their 10% and 90% points. Its count includes its share of the bonds, so a formally empty shell has one too.", "Energies are from the Fermi level, and states are counted down to −12 eV, or −17 for Ta 5d, Sn 5s and Sn 5p. A shell may have gaps between its marks, so its centre is a mean and needn't be a level. Weight in a distant band can pull a mark far out, and the centre too.", "Densities of states are of both spins, and are converged to about 5%, except beside narrow peaks and in dips. Those at the Fermi level are averaged over about 0.1 eV, so beside a steep edge they take in its tail.", "The rest of the states lies in shells that aren't named, such as most elements' outer s, or in no orbital, as between the atoms. Most metals' empty p shells aren't projected on, so their neighbours' counts and shares take in part of that weight.", "These states are calculated without spin–orbit coupling, which would split Pt 5d, Sn 5p and Ta 5d.", "The remaining notes are on the crystal's structure and ground state.", "r²SCAN puts grey tin, the reference for Sn, about 0.1 eV per atom too far below white tin, the metal (against the real difference in Mehl et al., arXiv:2010.07168). So a metal's formation energy can be about 0.1 eV too high for each Sn atom, as our fit to measured intermetallics also finds, with a wide scatter. That changes its energy above the hull only where elemental Sn is a competing phase."], "caution": "The crystal's structure or ground state is in some doubt; see the notes after the results.", "values": {"filled_shells": {"Ta 5d": {"electrons_per_atom": 4.1, "centre_eV": -2.32, "lower_mark_eV": -5.2, "upper_mark_eV": -0.5}, "Pt 5d": {"electrons_per_atom": 8.7, "centre_eV": -4.41, "lower_mark_eV": -5.4, "upper_mark_eV": -2.3}, "Sn 5s": {"electrons_per_atom": 1.2, "centre_eV": -9.04, "lower_mark_eV": -10.0, "upper_mark_eV": -4.5}, "Sn 5p": {"electrons_per_atom": 2.9, "centre_eV": -4.1, "lower_mark_eV": -6.3, "upper_mark_eV": -1.6}}, "states_at_the_fermi_level_per_eV_per_atom": 1.26, "mean_states_per_eV_per_atom_in_ranges_from_the_fermi_level": {"−1.5 to 0 eV": 0.77, "−0.3 to 0 eV": 1.05, "0 to 0.3 eV": 1.27, "0 to 1.5 eV": 0.6}, "shares_at_the_fermi_level_percent": {"Ta 5d": 81, "Pt 5d": 6, "Sn 5p": 3, "the rest": 10}, "states_at_the_fermi_level_per_eV_per_atom_of_its_element": {"Ta 5d": 1.36, "Pt 5d": 0.64, "Sn 5s": 0.039, "Sn 5p": 0.26}}, "structure": {"cell": {"a": 5.229}, "sites": [["Ta", "6f", 0.2463, 0, 0.5], ["Pt", "1a", 0, 0, 0], ["Sn", "1b", 0.5, 0.5, 0.5]], "relaxed_in": "r²SCAN", "starting_structure": "a calculated one from the Open Quantum Materials Database"}, "ground_state": {"method": "r²SCAN", "program": "our DFT code", "energy_above_hull_meV_per_atom": 58, "magnetic_order": "ferromagnetic", "kind_of_order_is_decided_in_this_method": false}, "notes_on_the_results": {"notes": ["Within 1.5 eV of the Fermi level the density of states, per eV and atom and averaged over about 0.1 eV, is highest (1.36) at +0.15 eV. It stays above half of that from −0.33 to +0.42 eV. Within 1.5 eV of the Fermi level it is lowest (0.29) at +1.35 eV.", "The remaining notes are on the crystal's structure and ground state.", "The magnetic order is undecided, since the lowest states are too close to rank with confidence. DFT often gives a metal weak moments that the real one lacks, so this one's may not be real.", "The moments vanish in a run with spin–orbit coupling, so the magnetic order that is given may exist only without it."]}, "run_times": {"this_property": ["Our DFT code, r²SCAN single point with density of states, 2 runs (8 atoms, 13×13×13 k-mesh for the density of states, spin-polarised): 21 s (7×7×7 k-mesh) and 35 s (10×10×10 k-mesh) on 16 vCPUs (AMD EPYC)."]}}